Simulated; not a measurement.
{"formula": "CaSc2Au4In", "space_group": "R-3m", "property": "electric field gradients and quadrupole couplings", "method": {"name": "r²SCAN", "program": "dft", "known_error": "These runs use's own PAW data, which differ from the ground state's."}, "notes": ["The gradients are for atoms at rest. Vzz is the tensor's principal value of largest size. A coupling is the size of eQVzz/h, for the isotope's tabulated quadrupole moment Q (Stone, IAEA, INDC(NDS)-0833, 2021). A site's number counts its element's sites in the structure's order.", "Spin–orbit coupling is left out, which can move the gradients at and beside Au and In. In our tests it moved some heavy elements' by next to nothing, and Bi's in Bi₂Se₃ by over half."], "caution": "Some of these results are doubtful; see the notes after them.", "structure": {"cell": {"a": 4.768, "c": 24.65}, "sites": [["Ca", "3a", 0, 0, 0], ["Sc", "6c", 0, 0, 0.2452], ["Au", "6c", 0, 0, 0.122], ["Au", "6c", 0, 0, 0.3829], ["In", "3b", 0, 0, 0.5]], "relaxed_in": "r²SCAN", "starting_structure": "a calculated one from the Alexandria database"}, "values": {"sites": {"Ca": {"Vzz_1e21_V_per_m2": -1.76, "asymmetry": 0.0, "isotope": "43Ca", "quadrupole_coupling_size_MHz": 1.74, "highest_NQR_line_MHz": 0.372}, "Sc": {"Vzz_1e21_V_per_m2": 2.54, "asymmetry": 0.0, "isotope": "45Sc", "quadrupole_coupling_size_MHz": 13.5, "highest_NQR_line_MHz": 2.9}, "Au1": {"Vzz_1e21_V_per_m2": -1.67, "asymmetry": 0.0, "Vzz_axis": "along c (along its bonds to Ca and Sc)", "isotope": "197Au", "quadrupole_coupling_size_MHz": 22.1, "highest_NQR_line_MHz": 11.0}, "Au2": {"Vzz_1e21_V_per_m2": -13.3, "asymmetry": 0.0, "Vzz_axis": "along c (towards a neighbouring In)", "isotope": "197Au", "quadrupole_coupling_size_MHz": 176, "highest_NQR_line_MHz": 88.0}, "In": {"Vzz_1e21_V_per_m2": 0.63, "asymmetry": 0.0, "isotope": "115In", "quadrupole_coupling_size_MHz": 11.8, "highest_NQR_line_MHz": 1.97}}}, "ground_state": {"method": "r²SCAN", "program": "dft", "energy_above_hull_meV_per_atom": 106, "magnetic_order": "none"}, "notes_on_the_results": {"notes": ["At Au1, a coarser mesh of k-points changes the gradient by 5%.", "By Löwdin's projections in the DFT code, Au1's d orbitals hold 9.62 electrons, and dxy + dx²−y² − (dxz + dyz)/2 − dz² is −0.02, with z along the axis of Vzz; Au2's d orbitals hold 9.65 electrons, and dxy + dx²−y² − (dxz + dyz)/2 − dz² is 0.00, with z along the axis of Vzz. These counts move charge from anions to cations, so they compare only between sites with like neighbours, and to about 0.03 electron. A positive imbalance makes Vzz more positive, but uneven p orbitals, which aren't counted, often outweigh it.", "The gradient at Au1 and Au2 is less sure than the known error says. Those of linear gold(I) were 11 to 38% too small, and those of square-planar gold(III) up to 1.9 mm/s off, most of all where the measured one is near zero.", "At Ca, Sc and In, a coarser mesh of k-points may change the gradient by up to a quarter, or by 0.04 × 10²¹ V/m² where it is small."]}, "run_times": {"this_property": ["r²SCAN single point with electric field gradients (8 atoms, 2,916 k-points): 2.2 min on 4 vCPUs (Intel Xeon).", "r²SCAN single point with electric field gradients on a coarser k-mesh as a check (8 atoms, 1,323 k-points): 39 s on 4 vCPUs (Intel Xeon).", "r²SCAN single point (8 atoms, 578 k-points): 22 s on 4 vCPUs (AMD EPYC).", "Together these used 13 vCPU-minutes."]}}